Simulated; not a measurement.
{"formula": "Pd2Al", "space_group": "Pnma", "property": "surface energy and work function", "of": {"face": "(2 1 0)", "termination": "PdAl, with Pd at 0.16 Å beneath it as cut"}, "method": {"name": "r²SCAN on a slab", "program": "dft", "known_error": "In our r²SCAN tests, work functions were 0.2 eV too low on average and up to 0.7 (37 faces of 16 crystals), and five elements' mean surface energies within 21% of measurement; compounds' are untested."}, "notes": ["The surface stress is rough: in our test on one face of a metal, it went from 0.8 to 1.9 N/m with the mesh and the thickness.", "The cut breaks 26.2 Pd–Al (2.55 to 2.89 Å) and 23.6 Pd–Pd (2.78 to 2.98 Å) bonds per nm², for the two new faces together.", "The slab is bare and stoichiometric. A learned potential (PET-OMat) chose its cut and starting positions, from which r²SCAN relaxed it. A reconstruction may have been missed, and no other thickness was tried."], "caution": "The crystal's structure or ground state is in some doubt; see the notes after the results.", "structure": {"cell": {"a": 5.422, "b": 4.067, "c": 7.801}, "sites": [["Pd", "4c", 0.0425, 0.25, 0.2114], ["Pd", "4c", 0.1647, 0.25, 0.5667], ["Al", "4c", 0.1949, 0.25, 0.895]], "relaxed_in": "r²SCAN", "starting_structure": "a calculated one from the Materials Project", "slab": {"atoms": 60, "thickness_A": 11.3, "surface_cell": {"a": 7.8, "b": 9.78, "gamma": 90.0}}}, "values": {"surface_energy_J_per_m2": 1.57, "work_function_eV": 4.71, "tensile_surface_stress_averaged_over_directions_N_per_m": 1.7, "outer_atoms_move_out_from_slab_middle_A": {"Al": -0.14, "Pd": -0.08}}, "ground_state": {"method": "r²SCAN", "program": "dft", "energy_above_hull_meV_per_atom": 0, "magnetic_order": "none"}, "notes_on_the_results": {"notes": ["The remaining notes are on the crystal's structure and ground state.", "Learned potentials relaxed some other structures of this formula and put them higher, and DFT didn't calculate them, so one may still be lower."]}, "run_times": {"this_property": ["The learned potential PET-OMat, first guess at the structure, which DFT may not use (12 atoms): 14 s on 4 vCPUs (AMD EPYC).", "The learned potential PET-OMat, screening and relaxations of candidate slabs, 3 runs (at most 112 atoms): from 30 s (1 face) to 2.2 min (14 faces) on 16 vCPUs (AMD EPYC), summing to 3.6 min.", "r²SCAN relaxation in a fixed cell, 5 runs (cell with vacuum): from 34 s (24 atoms, 45 k-points, 4 steps) to 3.2 min (60 atoms, 20 k-points, 4 steps) on 16 vCPUs, summing to 6.7 min.", "r²SCAN single point, 8 runs: from 10 s (12 atoms, 1,260 k-points) to 85 s (60 atoms, 42 k-points, cell with vacuum) on 16 vCPUs, summing to 4.5 min.", "Together these used 4.0 vCPU-hours.", "These runs were for 5 cuts of its faces together."]}}